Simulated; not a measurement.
{"formula": "PdAu2Zn8", "space_group": "Imm2", "property": "relaxed structure and formation energy", "method": {"name": "r²SCAN", "program": "dft", "known_error": "On alloys and other crystals with few anions or none in our tests, it missed measured formation enthalpies by 0.05 eV per atom and volumes by 1.5% on average. Its competing phases and elements may have used any of our builds. Put on one zero, their energies agreed within 0.13 meV per atom in nine of ten, but about one magnetic run in fifty ended in another state."}, "notes": ["The values with spin–orbit coupling rest on a further run, with no atom moved. All the others leave it out.", "The hull is built from a list of measured and predicted phases of these elements, in the same method. Most of those were relaxed by a learned potential and then loosely by DFT, which in a few left the potential's cell as it was.", "In our tests the cohesive energies of 22 transition metals missed by 0.4 eV per atom on average, and a compound carries its elements' errors in proportion.", "The states at the Fermi level are averaged over about 0.1 eV.", "A label such as Zn1 counts that element's sites, in the structure's order.", "The formation energy is relative to fcc Pd (ferromagnetic in r²SCAN, unlike the real metal; the moments lower that metal by about 10 meV per Pd atom), fcc Au and hcp Zn.", "Our list of phases has no other structure of this formula, so none was compared."], "structure": {"cell": {"a": 4.187, "b": 12.259, "c": 6.51}, "sites": [["Pd", "2a", 0, 0, 0], ["Au", "4d", 0, 0.3519, 0.0535], ["Zn", "2a", 0, 0, 0.5819], ["Zn", "2b", 0, 0.5, 0.7721], ["Zn", "4d", 0, 0.16, 0.2689], ["Zn", "4d", 0, 0.1916, 0.7827], ["Zn", "4d", 0, 0.3745, 0.4656]], "relaxed_in": "r²SCAN", "before_relaxation": {"source": "a calculated one from the Alexandria database", "space_group": "C2", "cell": {"a": 13.032, "b": 6.641, "c": 4.236, "beta": 108.11}, "sites": [["Pd", "2a", 0, 0, 0], ["Au", "4c", 0.1469, 0.4458, 0.6436], ["Zn", "2a", 0, 0.4094, 0], ["Zn", "2b", 0, 0.7283, 0.5], ["Zn", "4c", 0.1268, 0.0332, 0.6228], ["Zn", "4c", 0.1585, 0.7311, 0.158], ["Zn", "4c", 0.1943, 0.2186, 0.1896]]}}, "values": {"formation_energy_eV_per_atom": -0.202, "energy_above_hull_meV_per_atom": 54, "cohesive_energy_eV_per_atom": 2.27, "band_gap_eV": 0.0, "states_at_fermi_level_per_eV_per_atom": 0.25, "unenhanced_sommerfeld_coefficient_mJ_per_K2_per_mol_of_atoms": 0.59, "density_g_per_cm3": 10.17, "volume_Å3_per_atom": 15.19, "magnetic_order": "none", "formation_energy_with_spin_orbit_eV_per_atom": -0.209, "band_gap_with_spin_orbit_eV": 0.0, "states_at_fermi_level_with_spin_orbit_per_eV_per_atom": 0.25, "dimensions_of_bonding": 3, "is_polar": true, "nearest_neighbours_Å": {"Zn–Zn": 2.52, "Au–Zn": 2.58, "Pd–Zn": 2.61}, "neighbours": {"Pd": "11 Zn at 2.61 to 2.74 Å", "Au": "10 Zn at 2.58 to 2.80 Å", "Zn1": "6 Zn (2 at 2.69, 2 at 2.83 and 2 at 2.91 Å), 1 Pd at 2.72 Å and 4 Au at 2.78 Å", "Zn2": "8 Zn (2 at 2.52, 4 at 2.87 and 2 at 2.91 Å), 2 Au at 2.58 Å and 2 Pd at 2.74 Å [cuboctahedron]", "Zn3": "1 Pd at 2.63 Å, 3 Au (1 at 2.74 and 2 at 2.80 Å) and 9 Zn at 2.78 to 3.19 Å", "Zn4": "7 Zn at 2.54 to 3.19 Å, 3 Au (2 at 2.63 and 1 at 2.64 Å) and 1 Pd at 2.74 Å", "Zn5": "8 Zn (3 at 2.52 to 2.54 and 5 at 2.91 to 3.08 Å), 2 Pd at 2.61 Å and 1 Au at 2.70 Å"}, "shortest_distances_of_other_pairs_Å": {"Au–Au": 3.63}, "lowest_mixture_of_other_formulas": [{"formula": "AuZn3", "space_group": "Pm-3n", "share_of_atoms": 0.485, "formation_energy_eV_per_atom": -0.18, "structure_is_from": "the Materials Project"}, {"formula": "PdZn3", "space_group": "I4/mmm", "share_of_atoms": 0.364, "formation_energy_eV_per_atom": -0.376, "structure_is_from": "the Materials Project"}, {"formula": "Au2Zn3", "space_group": "Cmcm", "share_of_atoms": 0.151, "formation_energy_eV_per_atom": -0.211, "structure_is_from": "Alexandria"}], "energy_above_that_mixture_meV_per_atom": 54}, "notes_on_the_results": {"notes": ["DFT reaches this structure both by itself and after a learned potential has taken the relaxation's first steps. No distortion of lower symmetry was looked for, except any that an order of spins or orbitals brings, so the crystal may be unstable against one.", "The crystal's relaxation began in space group C2 with 11 atoms in the primitive cell, and ended within 0.03 Å of the higher symmetry of space group Imm2.", "No lower state came from starting with parallel spins."]}, "run_times": {"relaxation_and_ground_state": ["The learned potential PET-MAD, first guess at the structure, which DFT may not use (11 atoms): 19 s on 4 vCPUs (AMD EPYC).", "r²SCAN single point, 3 runs (11 atoms): from 16 s (48 k-points, spin-polarised) to 26 s (192 k-points, light settings) on 4 vCPUs (AMD EPYC), summing to 59 s.", "r²SCAN single point, 2 runs (11 atoms, 192 k-points, spin-polarised, light settings): 14 to 16 s each on 16 vCPUs (AMD EPYC).", "r²SCAN relaxation, 3 runs (11 atoms): from 22 s (96 k-points, 5 steps) to 54 s (224 k-points, 10 steps) on 16 vCPUs, summing to 1.8 min.", "r²SCAN single point with band energies (11 atoms, 288 k-points, bands at 374 k-points): 34 s on 16 vCPUs (AMD EPYC).", "r²SCAN single point with density of states (11 atoms, 135 k-points, 1,080-point k-mesh for the density of states): 21 s on 16 vCPUs (AMD EPYC).", "r²SCAN+SOC single point with density of states (11 atoms, 135 k-points, 1,080-point k-mesh for the density of states): 73 s on 16 vCPUs (AMD EPYC).", "Together these used 76 vCPU-minutes."]}}